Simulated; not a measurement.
{"property": "binding of a point defect to a dislocation", "host": "BAs", "host_structure": "zinc-blende", "dislocation": "30° Shockley partial", "burgers_vector": "1/6⟨112⟩, 1.95 Å long", "line": "⟨110⟩", "glide_plane": "{111}", "core": "As core", "form": "glide set, with its core atoms paired along the line", "defect": "Ga in place of B", "series": ["Substitutes for B, and its vacancy, at the 30° Shockley partial (As core) in BAs, by defect", "Ga in place of B at the dislocations of BAs, by dislocation"], "definition": "The defect's energy in the perfect crystal less that at its best place found at the core, each over the same cell without it, so that a positive value means attraction. The defect is defined by the atoms added and removed, and may take any shape. The main value has the Fermi level at the middle of each method's own gap, and on each side the charge that HSE06 makes stable there, among those found. The cores' own bands keep their filling.", "cell": "A periodic cell of 576 atoms, 13.5 Å long along the line, has two straight dislocations of opposite sign, joined by a ribbon of intrinsic stacking fault. Each lies 16 Å from the nearest other, and the cell was strained to cancel its mean stress, except along the line. The two cores are chemically unlike, and can carry opposite charges, which shifts each one's electrostatic potential. One dislocation takes the defect.", "method": "Plane-wave PAW DFT in our DFT code, at 0 K, with no vibrations or spin–orbit coupling. Every run has a cutoff of 330 eV (the middle of its fade, and below the program's default for many elements), with our DFT code's larger frozen core for As, and Gaussian smearing of 0.01 eV. r²SCAN relaxed the structures, at its own lattice. The values in HSE06 and a dielectric-dependent r²SCAN hybrid (10.7% exact exchange, which is 1/ε∞ in r²SCAN) are single points on those. Each supercell's energy follows our DFT code's search for lower electronic states, magnetic ones included. The reference is a perfect supercell of 576 atoms with the same length along the line. Forces are under 0.02 eV/Å, at the k-point (¼, ¼, ¼). Charged cells have Kumagai and Oba's correction, with r²SCAN's static permittivity (a mean of 9.4), and the two cells are aligned by the potential at the atoms farthest from the cores. A charge counts only where our own test finds its carriers bound to the defect, and not spread through the cell or along a core. A carrier that only a hybrid's own relaxation would trap is missed.", "search": "At the core the learned potential PET-MAD made 68 relaxations, from unlike sites and from random leaps. At each charge of the main search another learned potential relaxed 47 starts. DFT relaxed 19 structures: the lowest of those and some sites picked for their strain or bonding, and at other charges its own lowest and some with a bond opened. The perfect crystal was searched likewise, with 3 in DFT.", "known_errors": "This kind of calculation missed its small check against measurements. In Si, r²SCAN binds neutral O 44% and neutral B 90% more strongly than measured, and neutral Au 53% more weakly, though measurements average over sites. A weaker check of sites, mostly against images of nitride alloys, passed with 9 of 10: in eight cases in GaN, AlN and diamond (four from one experiment) r²SCAN puts the solute on the observed side of the core, as its size alone would, and in GaN it picks the dislocation that gathers more Al, but not the one that gathers more Mg. Binding energies in other hosts, and the charge levels, are unchecked. In 15 repeats, a cell with 1.8 times the atoms changed r²SCAN's binding by 0.025 eV (3%) on average, and by up to 0.08 eV (20%) for a charged dopant in GaAs. In 5, a longer line changed it by 0.016 eV (1%) on average. In 29 random cases, two searches from different seeds, one twice as wide and neither with exchanges of atoms, gave main values within 0.05 eV in 25. For a vacancy and an interstitial in SiC they differed by 0.6 and 0.7 eV (19 and 66%). In 6 cases the energy at some charge differed by over 0.1 eV, so the other charges and the levels are less sure. On 67 bindings in 14 semiconductors, r²SCAN in VASP differed by 0.024 eV (2%) on average, and at most by 0.18 eV (43%), for Cu in InP. That leaves out five in which VASP ended in another spin state, and those in which it gave no value. In 58 tests of r²SCAN, PBEsol and RPBE on small cells, these settings gave forces within 0.5% of those at 600 eV with the default cores.", "doubts": ["Some of these results are doubtful; see the notes after them."], "charge": {"at_the_core": 0, "in_the_perfect_crystal": 0}, "binding_energy_eV": {"r²SCAN": 0.82, "HSE06": 0.85, "dielectric-dependent r²SCAN hybrid": 0.83}, "by_charge": {"+2": {"r²SCAN at the core": "leaves holes in a band", "r²SCAN in the perfect crystal": "leaves holes in a band"}, "0": {"r²SCAN at the core": "4 As at 2.29–2.38 Å, 0.0 μB", "r²SCAN in the perfect crystal": "4 As at 2.29–2.30 Å, 0.0 μB", "binding_eV": {"r²SCAN": 0.82, "HSE06": 0.85}}, "−1": {"r²SCAN at the core": "4 As at 2.30–2.37 Å, 1.0 μB, but not stable while the clean core is neutral, so the core itself may hold these carriers", "r²SCAN in the perfect crystal": "not calculated"}, "−2": {"r²SCAN at the core": "4 As at 2.29–2.38 Å, 0.0 μB, but not stable while the clean core is neutral, so the core itself may hold these carriers", "r²SCAN in the perfect crystal": "leaves electrons in a band"}}, "charge_levels": {"about": "Transitions between the charges that count, in eV above the perfect crystal's valence edge, so with no shallow, hydrogen-like ones. HSE06 has only the charges that r²SCAN makes stable, or nearly so, in or near its gap, at the core or in the crystal. The core's are given only within the window in which the clean core stays neutral, as judged by the clean array's bands and by opening a bond to trap two carriers.", "r²SCAN": {"crystal's_gap": 1.4, "in_the_perfect_crystal": "none found", "window": [0.11, 0.7], "at_the_core": "none found", "binding_eV_with_the_Fermi_level_at_the_window's_ends": [0.82, 0.82]}, "HSE06": {"crystal's_gap": 1.84, "in_the_perfect_crystal": "none found", "window": [0.12, 1.16], "at_the_core": "none found", "binding_eV_with_the_Fermi_level_at_the_window's_ends": [0.85, 0.85]}}, "by_place": {"about": "r²SCAN's binding at each unlike place that it relaxed, with the charge 0 there and in the perfect crystal.", "columns": ["x from the core's middle (Å)", "y", "the clean site's volume (% over the crystal's)", "nearest atoms", "binding (eV)"], "rows": [[0.4, 2.7, 6.0, "4 As at 2.29–2.38 Å", 0.82], [0.4, 2.7, 6.9, "4 As at 2.29–2.37 Å", 0.81], [-1.8, 0.1, -0.2, "4 As at 2.31–2.36 Å", 0.55], [-1.8, 0.1, 6.4, "4 As at 2.31–2.36 Å", 0.55], [1.6, 0.0, 6.2, "4 As at 2.30–2.36 Å", 0.48], [-6.9, -8.3, 0.0, "4 As at 2.29–2.30 Å", 0.0, "between the dislocations"], [0.9, -5.6, -3.1, "4 As at 2.26–2.28 Å", -0.48]]}, "structures_in_r²SCAN": {"about": "Of the main states. Atoms are given in Å from the guest, with z along the line, and at the core y normal to {111}. The crystal's nearest neighbours are 2.07 Å apart. A Löwdin charge depends on its basis, and suits only a comparison of the two places.", "clean_core": {"period_ang": 6.77, "in_6.77_ang_of_line": {"rings_of_3_4_5_or_7_atoms": {"5": 3}, "atoms_without_their_four_usual_neighbours": {"As bonded to 1 As and 3 B": 2}}, "shortest_and_longest_bonds_ang": {"B–As": [2.01, 2.19], "As–As": [2.6, 2.6]}, "least_and_greatest_bond_angle_deg": [93, 125]}, "at_the_core": {"ang_from_the_core's_middle": 2.7, "side": "away from the extra half-plane (stretched)", "clean_site's_Voronoi_volume_percent_over_the_crystal's": 6.0, "clean_site's_neighbours": {"As": 4}, "nearest_atoms": "4 As at 2.29–2.38 Å", "ang_off_its_site": 0.08, "host_atoms_that_moved_over_0.3_bonds": 0, "Lowdin_charge_e": -0.04, "moment_added_to_the_cell_muB": 0.0, "atoms": ["Ga 0.00 0.00 0.00", "As 1.19 -0.71 -1.81", "As 0.04 2.34 -0.11", "As -2.22 -0.68 -0.44", "As 1.24 -0.72 1.89", "B 1.29 -2.74 -1.33", "B -3.04 0.10 1.30", "B 0.07 0.01 3.37", "B -0.97 2.91 1.55", "B 0.05 0.02 -3.49", "B 3.11 0.07 -1.62", "B 2.05 2.90 -0.02", "B -0.96 2.90 -1.87", "As -1.98 -0.63 2.97", "B 3.14 0.08 1.82", "As -0.51 -3.55 -0.65", "B -2.36 -2.73 -0.71", "B -3.04 0.10 -2.14"]}, "in_the_perfect_crystal": {"nearest_atoms": "4 As at 2.29–2.30 Å", "ang_off_its_site": 0.0, "host_atoms_that_moved_over_0.3_bonds": 0, "Lowdin_charge_e": -0.04, "moment_added_to_the_cell_muB": 0.0, "relaxation_volume_from_the_cell's_pressure_ang3": 15.8, "atoms": ["Ga 0.00 0.00 0.00", "As 1.09 -0.77 1.87", "As 1.09 -0.77 -1.87", "As -2.16 -0.77 0.00", "As 0.00 2.30 0.00", "B 0.01 -0.01 3.44", "B 0.01 -0.01 -3.44", "B -2.99 -0.01 1.72", "B -2.99 -0.01 -1.72", "B -0.99 2.82 1.72", "B -0.99 2.82 -1.72", "B 1.99 2.82 0.00", "B -1.99 -2.81 0.00", "B 2.99 -0.01 1.73", "B 1.00 -2.81 1.73", "B 2.99 -0.01 -1.73", "B 1.00 -2.81 -1.73"]}}, "notes_on_the_results": {"doubts": ["In r²SCAN the clean cell would itself take up charge at that Fermi level, so the neutral line isn't the true reference there."]}, "run_times": ["r²SCAN relaxation of the host alone in the dipole's cell, with a search for lower electronic states, in our DFT code (576 atoms): 33 s on one H100.", "a search of a defect's sites and shapes, with the learned potential PET-MAD, 2 runs (576 atoms): 211 to 339 s each on 16 vCPUs (AMD EPYC 9755).", "r²SCAN relaxation of the defect in the dipole's cell, with a search for lower electronic states, in our DFT code, 19 runs (576 atoms): 21 to 48 s each on one H100.", "relaxations with a learned potential, and not DFT, 7 runs (576 atoms): 3 to 9 s each on one shared H100.", "r²SCAN relaxation of the host after the guest has left, in the dipole's cell, with a search for lower electronic states, in our DFT code, 2 runs (576 atoms): 20 to 25 s each on one H100.", "HSE06 single point of the defect in the dipole's cell, with a search for lower electronic states, in our DFT code, 2 runs (576 atoms): 35 to 36 s each on one H100.", "HSE06 single point of the host alone in the dipole's cell, with a search for lower electronic states, in our DFT code (576 atoms): 39 s on one H100.", "r²SCAN relaxation of carriers that the clean core traps, in the dipole's cell, with a search for lower electronic states, in our DFT code, 2 runs (576 atoms): 25 to 28 s each on one H100.", "HSE06 single point of carriers that the clean core traps, in the dipole's cell, with a search for lower electronic states, in our DFT code (576 atoms): 38 s on one H100.", "dielectric-dependent r²SCAN hybrid single point of the defect in the dipole's cell, with a search for lower electronic states, in our DFT code (576 atoms): 45 s on one H100.", "dielectric-dependent r²SCAN hybrid single point of the host alone in the dipole's cell, with a search for lower electronic states, in our DFT code (576 atoms): 48 s on one H100.", "r²SCAN relaxation of the host alone in the perfect supercell, with a search for lower electronic states, in our DFT code (576 atoms): 20 s on one H100.", "r²SCAN relaxation of the defect in the perfect supercell, with a search for lower electronic states, in our DFT code, 3 runs (576 atoms): 21 to 25 s each on one H100.", "HSE06 single point of the defect in the perfect supercell, with a search for lower electronic states, in our DFT code (576 atoms): 37 s on one H100.", "HSE06 single point of the host alone in the perfect supercell, with a search for lower electronic states, in our DFT code (576 atoms): 38 s on one H100.", "dielectric-dependent r²SCAN hybrid single point of the defect in the perfect supercell, with a search for lower electronic states, in our DFT code (576 atoms): 46 s on one H100.", "dielectric-dependent r²SCAN hybrid single point of the host alone in the perfect supercell, with a search for lower electronic states, in our DFT code (576 atoms): 47 s on one H100."]}